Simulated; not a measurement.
{"formula": "GdVO3", "space_group": "P-1", "property": "phonon spectrum", "method": {"name": "harmonic phonons by finite displacements in r²SCAN+U", "program": "Our DFT code for the forces and phonopy 4.13 for the interpolation, with our own scripts for the force constants and sums", "known_error": "In our tests of r²SCAN, 11 of 136 crystals with a measured structure had an imaginary mode, and in 7 crystals whose lowest mode was at 20i to 73i cm⁻¹, VASP's lay within 9 cm⁻¹ of it."}, "notes": ["The force constants are from frozen waves at 8 distinct wavevectors, on a superlattice that is at least 10 Å across.", "The LO–TO splitting is from Born charges and ε∞ found by perturbation theory in our DFT code with PBEsol+U, on the crystal as relaxed in PBEsol+U, with a U of 2.4 eV on V, so the longitudinal modes and the highest frequency are less sure than the rest.", "The optical frequencies at Γ are without the shift of the longitudinal modes.", "The zone's boundary is listed only where a wave doubles the cell.", "The forces are those of its calculated ferrimagnetic order at 0 K.", "The dispersion's lines are in the reciprocal axes of the conventional cell, and run from Γ up to the wave that doubles the primitive cell. A point with * is interpolated, which is least sure for the lowest branches, and can make a real mode imaginary. At ζ = 0 the longitudinal modes have their shift for that direction.", "A negative frequency is an imaginary one.", "Wavevectors q are in the reciprocal axes of the conventional cell.", "The remaining notes are on the crystal's structure and ground state.", "In our tests on oxides, the gap in r²SCAN with a U missed measured ones by 0.5 eV on average, and was about as often too wide as too narrow.", "r²SCAN+U can choose the wrong magnetic order, or give one to a crystal that really has none.", "With a U, an order of the d orbitals can distort a crystal far more than it really does."], "caution": "Some of these results are doubtful; see the notes after them.", "structure": {"cell": {"a": 5.391, "b": 5.445, "c": 5.753, "alpha": 117.46, "beta": 90.48, "gamma": 118.72}, "sites": [["Gd", "2i", 0.135, 0.2639, 0.3966], ["V", "2i", 0.338, 0.6882, 0.0302], ["O", "2i", 0.0626, 0.7679, 0.2317], ["O", "2i", 0.2886, 0.814, 0.768], ["O", "2i", 0.466, 0.5248, 0.2322]], "relaxed_in": "r²SCAN+U (U = 1 eV on V)", "starting_structure": "a calculated one from the Open Quantum Materials Database"}, "values": {"has_imaginary_modes": true, "most_imaginary_frequency_cm-1": -16, "most_imaginary_at": "q = (1/2, 1/2, 0)", "highest_frequency_cm-1": 646, "optical_frequencies_at_gamma_cm-1": [130, 155, 160, 161, 182, 197, 249, 261, 279, 318, 319, 326, 328, 340, 364, 376, 397, 412, 420, 421, 448, 475, 479, 505, 519, 581, 635], "highest_longitudinal_frequency_at_gamma_cm-1": 639, "frequencies_at_zone_boundary_cm-1": {"q = (1/2, 1/2, 0)": [-16, 69, 91, 112, 148, 150, 164, 195, 202, 247, 263, 266, 288, 312, 318, 331, 365, 365, 380, 393, 407, 423, 444, 457, 479, 480, 567, 587, 629, 643], "q = (0, 1/2, 1/2)": [17, 69, 88, 114, 146, 159, 166, 200, 212, 229, 254, 269, 304, 321, 327, 329, 345, 357, 376, 393, 424, 438, 444, 454, 472, 516, 575, 588, 611, 625], "q = (1/2, 0, 0)": [20, 72, 85, 116, 142, 162, 165, 194, 214, 224, 274, 282, 283, 301, 310, 322, 353, 369, 409, 410, 417, 421, 443, 459, 469, 485, 582, 589, 600, 622], "q = (1/2, 1/2, 1/2)": [65, 69, 85, 112, 119, 148, 152, 205, 207, 242, 249, 284, 287, 297, 332, 339, 348, 360, 378, 396, 413, 435, 447, 462, 469, 501, 562, 587, 602, 632], "q = (0, 1/2, 0)": [65, 67, 85, 114, 125, 151, 163, 196, 212, 229, 234, 274, 285, 300, 336, 348, 360, 364, 376, 398, 421, 424, 448, 465, 482, 489, 533, 592, 615, 616], "q = (0, 0, 1/2)": [66, 82, 87, 119, 125, 155, 188, 194, 206, 237, 250, 272, 303, 320, 325, 339, 351, 353, 372, 395, 400, 437, 443, 462, 497, 516, 533, 566, 634, 636], "q = (1/2, 0, 1/2)": [67, 68, 86, 117, 119, 151, 172, 195, 225, 227, 233, 268, 279, 288, 334, 341, 354, 358, 393, 415, 420, 428, 447, 448, 487, 500, 526, 582, 612, 638]}, "dispersion_cm-1": {"(ζ, 0, 0)": {"ζ = 0": [0, 0, 0, 130, 155, 160, 174, 183, 197, 249, 261, 279, 318, 319, 328, 331, 340, 375, 397, 403, 419, 421, 448, 475, 479, 505, 519, 566, 602, 635], "ζ = 1/4*": [37, 56, 83, 125, 136, 152, 178, 183, 198, 239, 270, 275, 299, 302, 320, 343, 346, 363, 403, 408, 414, 421, 447, 469, 470, 495, 551, 576, 610, 628], "ζ = 1/2": [20, 72, 85, 116, 142, 162, 165, 194, 214, 224, 274, 282, 283, 301, 310, 322, 353, 369, 409, 410, 417, 421, 443, 459, 469, 485, 582, 589, 600, 622]}, "(0, ζ, 0)": {"ζ = 0": [0, 0, 0, 130, 155, 160, 161, 187, 209, 249, 261, 279, 319, 326, 328, 333, 340, 374, 397, 409, 415, 421, 448, 464, 475, 505, 519, 576, 590, 635], "ζ = 1/4*": [51, 58, 87, 118, 125, 152, 170, 193, 197, 239, 255, 273, 290, 318, 337, 343, 349, 370, 388, 404, 408, 425, 451, 457, 479, 501, 522, 590, 599, 631], "ζ = 1/2": [65, 67, 85, 114, 125, 151, 163, 196, 212, 229, 234, 274, 285, 300, 336, 348, 360, 364, 376, 398, 421, 424, 448, 465, 482, 489, 533, 592, 615, 616]}, "(0, 0, ζ)": {"ζ = 0": [0, 0, 0, 130, 155, 160, 162, 183, 247, 249, 261, 279, 318, 319, 326, 328, 340, 364, 376, 397, 415, 421, 448, 461, 476, 505, 519, 581, 603, 635], "ζ = 1/4*": [52, 57, 92, 110, 137, 141, 184, 195, 220, 244, 255, 277, 310, 320, 323, 337, 348, 363, 368, 389, 409, 430, 453, 466, 478, 510, 527, 574, 615, 640], "ζ = 1/2": [66, 82, 87, 119, 125, 155, 188, 194, 206, 237, 250, 272, 303, 320, 325, 339, 351, 353, 372, 395, 400, 437, 443, 462, 497, 516, 533, 566, 634, 636]}}, "density_of_states": {"bin_width_cm-1": 40, "percent_of_modes": [1, 6, 5, 7, 7, 5, 7, 7, 10, 8, 9, 9, 4, 2, 4, 6, 0], "percent_imaginary": "<0.1"}, "mean_frequency_cm-1": null, "zero_point_energy_meV_per_atom": null, "vibrational_entropy_J_per_K_mol_atoms": null, "isochoric_heat_capacity_J_per_K_mol_atoms": null}, "ground_state": {"method": "r²SCAN+U", "program": "our DFT code", "energy_above_hull_meV_per_atom": 163, "magnetic_order": "ferrimagnetic", "kind_of_order_is_decided_in_this_method": false}, "notes_on_the_results": {"notes": ["There are imaginary modes at 1 of the 8 wavevectors that were calculated. The lowest calculated mode is 16i cm⁻¹ at q = (1/2, 1/2, 0). It has 70% of its kinetic energy on Gd and 23% on O. O moves furthest. So the crystal would probably distort at 0 K, unless zero-point motion prevents it. Heat can make such a structure stable, which harmonic phonons can't show.", "The sums over the modes don't count as values, since they need every mode to be real. With every imaginary mode taken as a real one of the same size, the sums over the zone give a mean frequency of 327 cm⁻¹, a zero-point energy of 60.8 meV per atom, and at 298 K an entropy of 20.8 and a heat capacity of 19.8 J/(K·mol of atoms).", "Its d or f orbitals are ordered, and how its modes split depends on which of their states the search found.", "The remaining notes are on the crystal's structure and ground state.", "The crystal's relaxation began in space group R-3 with 10 atoms in the primitive cell, and didn't keep that symmetry.", "The crystal lies 163 meV per atom above another structure of this formula, one from the Materials Project in space group Pnma.", "The magnetic order is undecided, since the lowest states are too close to rank with confidence.", "The gap depends on the order: in r²SCAN+U and on the same k-points, another state, with opposed spins and no net moment, has a gap that is 0.20 eV wider."]}, "run_times": {"this_property": ["Our DFT code, r²SCAN+U single point, 66 runs (spin-polarised): from 38 s (20 atoms, 108 k-points) to 3.3 min (40 atoms, 54 k-points) on 16 vCPUs (AMD EPYC), summing to 2.1 h.", "Our DFT code, r²SCAN+U single point, 79 runs (spin-polarised): from 43 s (20 atoms, 108 k-points) to 2.5 min (40 atoms, 54 k-points) on 16 vCPUs (AMD EPYC), summing to 2.2 h.", "Our DFT code, PBEsol+U single point, 4 runs (20 atoms, spin-polarised): from 16 s (24 k-points, light settings) to 30 s (36 k-points) on 4 vCPUs (AMD EPYC), summing to 93 s.", "Our DFT code, PBEsol+U single point, 2 runs (spin-polarised): 13 s (10 atoms, 7×7×7 k-mesh) and 44 s (20 atoms, 168 k-points) on 16 vCPUs (AMD EPYC).", "Our DFT code, PBEsol+U search for the lowest filling of the orbitals, 2 runs (20 atoms, 12 k-points, spin-polarised, light settings): 18 s to 2.2 min each on 4 vCPUs (AMD EPYC).", "Our DFT code, PBEsol+U relaxation (20 atoms, 36 k-points, spin-polarised, 9 steps): 25 s on 16 vCPUs (AMD EPYC).", "Our DFT code, PBEsol+U single point with band energies, 3 runs (10 atoms, 7×7×7 k-mesh, spin-polarised): from 14 s (bands at 15 k-points) to 22 s (bands at 53 k-points) on 16 vCPUs (AMD EPYC), summing to 57 s.", "Our DFT code, PBEsol+U DFPT permittivity and Born charges with their ground state (10 atoms, 210 k-points, further k-points of its own for the field's response, spin-polarised): 1.8 min on 16 vCPUs (AMD EPYC).", "phonopy, phonon spectrum and thermal properties from given force constants (10 atoms): 5 s on 4 vCPUs (Intel Xeon).", "phonopy, phonon density of states from given force constants (10 atoms): 3 s on 4 vCPUs (Intel Xeon).", "phonopy, phonon dispersion from given force constants (10 atoms): 1 s on 4 vCPUs (Intel Xeon).", "Together these used 71 vCPU-hours."]}}